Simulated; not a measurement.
{"material": "Nb(110) on MgF₂(100) (rutile structure)", "family": "metal films on oxides and halides", "design": {"metal": "Nb(110)", "substrate": "MgF2(100)"}, "interface": "Nb(110) on MgF₂(100) (rutile structure)", "metal_structure": "bcc", "model": "A clean film on a clean face, at 0 K. It is strained to a common cell with at least six of its atoms to a layer, and never to a smaller one or a multiple of that, even where the two lattices match, so it usually meets the face at many different sites. The work of adhesion is the work to part them, or twice the metal's surface energy if that is less. The contact angle follows from it by the Young–Dupré equation.", "method": "r²SCAN+rVV10 with PAW at 450 eV, in the DFT code. The learned potential PET-MAD searched for the face's reconstruction and the film's placing, and DFT relaxed the lowest that it found, with the ceramic's lower half held and the film's outer layers rigid. There is no dipole correction. Each material's crystal and surface energy, and an insulator's band edges, were calculated once beforehand, and aren't among this design's timed runs.", "check_against_measurements": {"summary": "The work of adhesion was compared with published wetting, mostly read at second hand (Harding 1970, Ogino 1973, Li 1992, Gladkikh 2015, and others). Nearly all is of liquid drops, whose works were divided by 0.78, the median ratio of the liquids' measured tensions to the calculated surface energies. On 46 pairs, changes were 0.73 J/m² off, against 0.84 for predicting none, but changes of substrate alone were no better than predicting none, and Fe, Co and Ni on silica came out about 1 J/m² too low. So the least change is supported only for a change of metal. A single contact angle, fitted to all pairs, does better, at 0.60. Pairs that reacted in the laboratory were left out, though some are allowed here, such as Ti on MgO. The angle was not scored, and the height and the barrier are unchecked. Three pairs that were found later, on Y₂O₃ and BaTiO₃, were missed by 0.4 to 0.6 J/m², and leave those figures nearly as they are. Only 16 of the listed crystals were compared, so the rest are unchecked, as are films of Sb, Bi and compounds.", "properties": {"work of adhesion": {"bar": "missed, with an error in a change of 0.73 J/m² where at most 0.45 was allowed, and 73% of signs right where 80% were needed", "least_change_taken_as_resolved": "0.8 J/m²"}}, "failed": {"a work of adhesion's change between two substrates": "an error in a change of 0.68 J/m², against a bar of 0.45 and 0.60 for predicting no change"}}, "work_of_adhesion_J_per_m2": 0.67, "work_to_part_J_per_m2": 0.67, "work_to_part_before_sides_relax_J_per_m2": 1.05, "work_to_part_by_PET_MAD_J_per_m2": 0.33, "given_back_as_sides_relax_J_per_m2": {"film": 0.09, "ceramic": 0.29}, "contact_angle_degrees": 137, "metal_surface_energy_J_per_m2": 2.48, "ceramic_surface_energy_mean_of_both_faces_J_per_m2": 1.01, "first_layer_above_highest_ceramic_atom_angstrom": 2.05, "first_layer_to_nearest_ceramic_atom": {"Nb–F": {"least_angstrom": 2.19, "mean_angstrom": 2.64, "film_atoms": 7, "film_atoms_near_the_least": 5, "near_means_within_angstrom": 0.35}, "Nb–Mg": {"least_angstrom": 3.08, "mean_angstrom": 3.37, "film_atoms": 7, "film_atoms_near_the_least": 5, "near_means_within_angstrom": 0.35}}, "in_the_top_angstrom_of_a_cell_of_the_bare_face": "1 F and 1 Mg", "area_angstrom2": 56.0, "film_principal_strains": [0.0344, 0.0063], "angle_as_laid_between_film_shortest_in_plane_bond_and_face_shortest_repeat_degrees": 26.8, "k_mesh": [5, 3, 1], "electron_barrier_with_HSE06_edges_eV": 2.34, "ceramic_HSE06_gap_on_its_mesh_eV": 9.54, "barrier_range_over_the_middle_atoms_eV": 0.16, "barrier_definition": "The bulk's HSE06 conduction edge, lined up on the electrostatic potential at the slab's middle atoms, less the slab's r²SCAN+rVV10 Fermi level. The range is the span of those atoms' line-ups. That span is between single sites of a thin, relaxed slab, and isn't the mean's error. In 173 test designs the innermost atoms alone moved the mean by at most about 0.25 eV.", "bulk_HSE06_and_r2SCAN_edges_seconds_on_16_CPUs": 7, "structure_relaxed_by_PET_MAD": {"cell_angstrom": [[-4.604, 3.038, 0.0], [-4.604, -9.115, 0.0], [0.0, 0.0, 28.809]], "elements": ["F", "F", "F", "F", "Mg", "Mg", "Mg", "Mg", "F", "F", "F", "F", "F", "F", "F", "F", "Mg", "Mg", "Mg", "Mg", "F", "F", "F", "F", "F", "F", "F", "F", "Mg", "Mg", "Mg", "Mg", "F", "F", "F", "F", "F", "F", "F", "F", "Mg", "Mg", "Mg", "Mg", "F", "F", "F", "F", "Nb", "Nb", "Nb", "Nb", "Nb", "Nb", "Nb", "Nb", "Nb", "Nb", "Nb", "Nb", "Nb", "Nb", "Nb", "Nb", "Nb", "Nb", "Nb", "Nb", "Nb", "Nb", "Nb", "Nb", "Nb", "Nb", "Nb", "Nb"], "positions_angstrom": [[-7.582, -6.079, 5.5], [-7.582, -3.041, 5.5], [-2.977, -0.003, 5.5], [-2.977, -3.041, 5.5], [-6.971, -4.56, 6.459], [-2.367, -4.56, 6.459], [-2.367, 1.516, 6.459], [-2.367, -1.522, 6.459], [-5.902, -6.078, 7.314], [-5.902, -3.04, 7.314], [-1.298, -0.002, 7.314], [-5.902, -0.002, 7.314], [-8.266, -4.559, 7.907], [-3.661, -4.559, 7.907], [-3.661, 1.518, 7.907], [-3.661, -1.52, 7.907], [-4.603, -6.077, 8.783], [-4.603, -3.039, 8.783], [-9.207, -6.077, 8.783], [-4.603, -0.001, 8.783], [-5.513, -4.557, 9.692], [-5.513, -1.519, 9.692], [-5.513, -7.596, 9.692], [-0.908, -1.519, 9.692], [-7.839, -6.079, 10.244], [-3.241, -6.075, 10.243], [-3.239, -0.0, 10.255], [-3.249, -3.04, 10.26], [-6.902, -4.553, 11.087], [-6.907, -1.528, 11.084], [-2.264, 1.524, 11.097], [-2.276, -1.52, 11.069], [-5.942, -6.04, 11.985], [-5.94, -3.022, 11.983], [-1.331, -0.038, 11.992], [-5.951, -0.017, 11.982], [-8.236, -4.534, 12.604], [-3.616, -4.582, 12.646], [-3.61, 1.522, 12.577], [-3.565, -1.529, 12.615], [-4.657, -6.083, 13.485], [-4.587, -3.043, 13.389], [0.012, 0.019, 13.454], [-4.579, -0.012, 13.341], [-5.64, -4.458, 14.323], [-5.472, -1.495, 14.333], [-5.789, -7.606, 14.089], [-5.38, 1.422, 14.383], [-8.904, -7.083, 16.446], [-10.897, -9.365, 16.378], [-12.897, -11.623, 16.582], [-14.786, -13.675, 16.246], [-12.164, -6.68, 16.621], [-9.672, -11.9, 16.445], [-11.6, -14.076, 16.26], [-7.25, -7.353, 18.658], [-9.257, -9.531, 18.638], [-11.205, -11.745, 18.641], [-13.171, -13.902, 18.664], [-10.541, -6.917, 18.648], [-12.538, -9.118, 18.632], [-14.527, -11.317, 18.633], [-8.904, -7.16, 20.979], [-10.877, -9.33, 20.979], [-12.85, -11.5, 20.979], [-14.824, -13.67, 20.979], [-12.193, -6.726, 20.979], [-9.562, -11.934, 20.979], [-11.535, -14.104, 20.979], [-7.26, -7.377, 23.309], [-9.233, -9.547, 23.309], [-11.206, -11.717, 23.309], [-13.179, -13.887, 23.309], [-10.548, -6.943, 23.309], [-12.522, -9.113, 23.309], [-14.495, -11.283, 23.309]]}, "structure_relaxed_by_DFT": {"cell_angstrom": [[-4.604, 3.038, 0.0], [-4.604, -9.115, 0.0], [0.0, 0.0, 28.809]], "elements": ["F", "F", "F", "F", "Mg", "Mg", "Mg", "Mg", "F", "F", "F", "F", "F", "F", "F", "F", "Mg", "Mg", "Mg", "Mg", "F", "F", "F", "F", "F", "F", "F", "F", "Mg", "Mg", "Mg", "Mg", "F", "F", "F", "F", "F", "F", "F", "F", "Mg", "Mg", "Mg", "Mg", "F", "F", "F", "F", "Nb", "Nb", "Nb", "Nb", "Nb", "Nb", "Nb", "Nb", "Nb", "Nb", "Nb", "Nb", "Nb", "Nb", "Nb", "Nb", "Nb", "Nb", "Nb", "Nb", "Nb", "Nb", "Nb", "Nb", "Nb", "Nb", "Nb", "Nb"], "positions_angstrom": [[-7.582, -6.079, 5.5], [-7.582, -3.041, 5.5], [-2.977, -0.003, 5.5], [-2.977, -3.041, 5.5], [-6.971, -4.56, 6.459], [-2.367, -4.56, 6.459], [-2.367, 1.516, 6.459], [-2.367, -1.522, 6.459], [-5.902, -6.078, 7.314], [-5.902, -3.04, 7.314], [-1.298, -0.002, 7.314], [-5.902, -0.002, 7.314], [-8.266, -4.559, 7.907], [-3.661, -4.559, 7.907], [-3.661, 1.518, 7.907], [-3.661, -1.52, 7.907], [-4.603, -6.077, 8.783], [-4.603, -3.039, 8.783], [-9.207, -6.077, 8.783], [-4.603, -0.001, 8.783], [-5.513, -4.557, 9.692], [-5.513, -1.519, 9.692], [-5.513, -7.596, 9.692], [-0.908, -1.519, 9.692], [-7.827, -6.079, 10.211], [-3.222, -6.068, 10.206], [-3.221, -0.002, 10.218], [-3.226, -3.04, 10.228], [-6.91, -4.549, 11.099], [-6.9, -1.522, 11.112], [-2.275, 1.52, 11.117], [-2.276, -1.523, 11.099], [-5.955, -6.04, 11.962], [-5.937, -3.029, 11.952], [-1.325, -0.03, 11.954], [-5.952, -0.01, 12.0], [-8.259, -4.527, 12.552], [-3.646, -4.583, 12.585], [-3.639, 1.519, 12.544], [-3.609, -1.517, 12.571], [-4.667, -6.075, 13.461], [-4.59, -3.042, 13.368], [0.013, 0.018, 13.415], [-4.565, -0.004, 13.416], [-5.648, -4.467, 14.293], [-5.531, -1.524, 14.298], [-5.764, -7.618, 14.054], [-5.455, 1.475, 14.345], [-8.916, -7.124, 16.411], [-10.927, -9.37, 16.317], [-12.887, -11.572, 16.557], [-14.834, -13.678, 16.237], [-12.224, -6.728, 16.554], [-9.612, -11.902, 16.414], [-11.622, -14.104, 16.246], [-7.255, -7.356, 18.587], [-9.272, -9.532, 18.572], [-11.224, -11.749, 18.584], [-13.196, -13.916, 18.58], [-10.562, -6.921, 18.58], [-12.548, -9.126, 18.567], [-14.546, -11.311, 18.567], [-8.916, -7.165, 20.85], [-10.89, -9.336, 20.85], [-12.863, -11.506, 20.85], [-14.836, -13.676, 20.85], [-12.205, -6.731, 20.85], [-9.574, -11.94, 20.85], [-11.547, -14.11, 20.85], [-7.272, -7.382, 23.18], [-9.245, -9.552, 23.18], [-11.218, -11.723, 23.18], [-13.192, -13.893, 23.18], [-10.561, -6.948, 23.18], [-12.534, -9.118, 23.18], [-14.507, -11.289, 23.18]]}, "run_times": ["search of a film's placings with PET-MAD (76 atoms): 77 s on 16 vCPUs (Intel Xeon).", "r²SCAN+rVV10 relaxation of a slab, 5 runs (28 to 76 atoms): 31 to 288 s each on 16 vCPUs (AMD EPYC, Intel Xeon).", "r²SCAN+rVV10 levels of a slab (76 atoms): 45 s on 16 vCPUs (AMD EPYC)."]}